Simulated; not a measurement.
{"formula": "YMgGaS4", "space_group": "Imma", "property": "large polarons", "method": {"name": "r²SCAN, by Fröhlich's model and Feynman's solution of it, from the band masses, the Born charges and the vibrations at Γ", "program": "dft", "known_error": "In our tests on six simple semiconductors and halides, the electrons' coupling lay within 20% of the value that follows from measurements in five (listed by Devreese, arXiv:cond-mat/0004497) and was half of it in CuCl (whose measured phonon we took from memory), and holes, edges of d or f bands and compounds of Pb, Bi or Po weren't tested."}, "notes": ["Masses are in electron masses, at the polar phonons' energy from each band edge, and α is the Fröhlich coupling. The model leaves out short-range forces, which can trap a carrier whatever its α."], "caution": "Some of these results are doubtful; see the notes after them.", "structure": {"cell": {"a": 7.557, "b": 7.541, "c": 10.639}, "sites": [["Y", "4c", 0.25, 0.25, 0.25], ["Mg", "4a", 0, 0, 0], ["Ga", "4e", 0, 0.25, 0.6199], ["S", "8h", 0, 0.0055, 0.7533], ["S", "8i", 0.2413, 0.25, 0.9958]], "relaxed_in": "r²SCAN", "starting_structure": "a calculated one from the Alexandria database"}, "values": {"electron_frohlich_coupling": 0.798, "electron_polaron_binding_meV": 35, "electron_polaron_mass_m_e": 0.27, "hole_frohlich_coupling": 1.77, "hole_polaron_binding_meV": 79, "hole_polaron_mass_m_e": 1.6, "mean_longitudinal_polar_phonon_meV": 44}, "ground_state": {"method": "r²SCAN", "program": "dft", "energy_above_hull_meV_per_atom": 70, "magnetic_order": "none"}, "notes_on_the_results": {"notes": ["ε∞ is 5.91 and ε₀ is 13.2, and 1/ε∞ − 1/ε₀, as a mean over directions, is 0.0934. The longitudinal polar modes that screen most lie between 31 and 49 meV.", "Electrons, at Γ: the conductivity mass is 0.24, and α uses ⟨√m⟩² = 0.23. Summed over the polar modes, α is 0.80, and with a mean phonon of 44 meV the length √(ħ/2mω) is 19.5 Å. The polaron is bound by 35.2 meV, and its mass is 0.27.", "Holes, at Γ: the conductivity mass is 1.1, and α uses ⟨√m⟩² = 1.1, over 2 bands. Summed over the polar modes, α is 1.77, and with a mean phonon of 44 meV the length √(ħ/2mω) is 8.8 Å. The polaron is bound by 78.9 meV, and its mass is 1.6. The bands' mixing, which is left out, would make the polaron heavier. By direction and band, the masses run from about 0.30 to 2.4 or more, so one mass stands for them only roughly. The band is no ellipsoid, and by a rough estimate its warping could change the polaron's mass by a tenth to a fifth.", "Each band within 0.12 eV of an edge is calculated out to 0.4 Å⁻¹ from it, and interpolated smoothly between the calculated directions. The conductivity mass is from the carriers' mean squared speed in those bands, by Boltzmann's weights. Their kT is set to two fifths of the phonons' energy, so that a parabolic band's current would be carried at that energy.", "For the coupling and the range of masses, a band is taken as a parabola in each direction, which understates α and the polaron's mass where it flattens further out. Where it doesn't reach the phonons' energy, the parabola is fitted where it comes nearest to that, and is rough. In the coupling, a split-off band counts by its Boltzmann factor at 300 K, or is left out if it's over 0.04 eV away and flat in some direction. A polaron's mass is the conductivity mass times the factor that Feynman's whole solution gives for the ellipsoid that best fits its band.", "With so narrow a calculated gap, ε∞ and a light band's mass can be far off, and the polarons' values with them.", "The remaining notes are on the crystal's structure and ground state.", "At its size, the gap in r²SCAN is typically 20 to 40% too narrow, by our tests, and can be under half the real one."]}, "run_times": {"this_property": ["r²SCAN DFPT Γ-point phonons, permittivity and Born charges with their ground state (14 atoms, 4×4×4 k-mesh, 6×6×6 k-mesh for the density and further k-points of its own for the field's response): 2.0 min on 16 vCPUs (Intel Xeon).", "r²SCAN single point with band energies (14 atoms, 4×4×4 k-mesh, bands at 56 k-points): 9 s on 16 vCPUs (Intel Xeon).", "Together these used 34 vCPU-minutes."]}}